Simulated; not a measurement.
{"formula": "LaZn2Al6", "space_group": "P4/mmm", "property": "electric field gradients and quadrupole couplings", "method": {"name": "r²SCAN", "program": "dft", "known_error": "In our tests on 74 crystals, 83 quadrupole couplings of various elements lay typically 10% from the measured ones, and within 25% four times in five, though small ones can be far off."}, "notes": ["The gradients are for atoms at rest. Vzz is the tensor's principal value of largest size. A coupling is the size of eQVzz/h, for the isotope's tabulated quadrupole moment Q (Stone, IAEA, INDC(NDS)-0833, 2021). A site's number counts its element's sites in the structure's order."], "caution": "Some of these results are doubtful; see the notes after them.", "structure": {"cell": {"a": 4.113, "c": 9.675}, "sites": [["La", "1a", 0, 0, 0], ["Zn", "2h", 0.5, 0.5, 0.13], ["Al", "1b", 0, 0, 0.5], ["Al", "1d", 0.5, 0.5, 0.5], ["Al", "4i", 0, 0.5, 0.2951]], "relaxed_in": "r²SCAN", "starting_structure": "a calculated one from the Alexandria database"}, "values": {"sites": {"La": {"Vzz_1e21_V_per_m2": 4.68, "asymmetry": 0.0, "isotope": "139La", "quadrupole_coupling_size_MHz": 23.3, "highest_NQR_line_MHz": 4.99}, "Zn": {"Vzz_1e21_V_per_m2": -1.19, "asymmetry": 0.0, "isotope": "67Zn", "quadrupole_coupling_size_MHz": 3.51, "highest_NQR_line_MHz": 1.05}, "Al1": {"Vzz_1e21_V_per_m2": -0.35, "asymmetry": 0.0, "Vzz_axis": "along c", "isotope": "27Al", "quadrupole_coupling_size_MHz": 1.25, "highest_NQR_line_MHz": 0.375}, "Al2": {"Vzz_1e21_V_per_m2": -0.2, "asymmetry": 0.0, "Vzz_axis": "along c", "isotope": "27Al", "quadrupole_coupling_size_MHz": 0.725, "highest_NQR_line_MHz": 0.217}, "Al3": {"Vzz_1e21_V_per_m2": 1.43, "asymmetry": 0.73, "Vzz_axis": "at right angles to c", "isotope": "27Al", "quadrupole_coupling_size_MHz": 5.08, "highest_NQR_line_MHz": 1.41}}}, "ground_state": {"method": "r²SCAN", "program": "dft", "energy_above_hull_meV_per_atom": 85, "magnetic_order": "none"}, "notes_on_the_results": {"notes": ["At Al1, a coarser mesh of k-points changes the gradient by 8%.", "By Löwdin's projections, Al1's p orbital along the axis of Vzz holds 0.67 electrons, and the two across it 0.67 each on average; Al2's p orbital along the axis of Vzz holds 0.65 electrons, and the two across it 0.65 each on average; Al3's p orbital along the axis of Vzz holds 0.67 electrons, and the two across it 0.84 each on average. These counts move charge from anions to cations, so they compare only between sites with like neighbours, and to about 0.03 electron. In our tests an imbalance of under 0.2 electron followed the gradient poorly.", "At La and Zn, a coarser mesh of k-points may change the gradient by up to a quarter, or by 0.04 × 10²¹ V/m² where it is small."]}, "run_times": {"this_property": ["r²SCAN single point with electric field gradients (9 atoms, 2,352 k-points): 12 s on 16 vCPUs (AMD EPYC).", "r²SCAN single point with electric field gradients (9 atoms, 1,152 k-points): 21 s on 4 vCPUs (Intel Xeon).", "r²SCAN single point (9 atoms, 576 k-points): 11 s on 4 vCPUs (AMD EPYC).", "Together these used 5.3 vCPU-minutes."]}}